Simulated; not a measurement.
{"formula": "Cu3FeS8", "space_group": "R-3", "property": "orbital make-up of the electronic states", "method": {"name": "r²SCAN, with Löwdin's projections of the states", "program": "our DFT code", "known_error": "In our tests on 61 crystals, our DFT code and VASP agreed within 0.05 eV on a centre and 1 point on a share nine times in ten, but another choice of orbitals often changes a share by 10 to 60% of itself, and typically moves a centre by 0.1 eV, or by 0.3 for an early metal's d and 0.7 for a metal's p."}, "notes": ["Our DFT code projects the states on free atoms' orbitals, made orthogonal by Löwdin's method, and our own script averages over energy, so counts and shares are approximate.", "A shell's centre is the mean energy of the middle 80% of its filled states, over all its element's atoms, and its marks are the means around their 10% and 90% points. Its count includes its share of the bonds, so a formally empty shell has one too.", "Energies are from the Fermi level, and states are counted down to −12 eV, or −17 for S 3p. A shell may have gaps between its marks, so its centre is a mean and needn't be a level. Weight in a distant band can pull a mark far out, and the centre too.", "Densities of states are of both spins, and are converged to about 5%, except beside narrow peaks and in dips. Those at the Fermi level are averaged over about 0.1 eV, so beside a steep edge they take in its tail.", "The rest of the states lies in shells that aren't named, such as most elements' outer s, or in no orbital, as between the atoms. Most metals' empty p shells aren't projected on, so their neighbours' counts and shares take in part of that weight."], "structure": {"cell": {"a": 8.005, "c": 9.92}, "sites": [["Cu", "9d", 0.5, 0, 0.5], ["Fe", "3b", 0, 0, 0.5], ["S", "6c", 0, 0, 0.1014], ["S", "18f", 0.0289, 0.2538, 0.3732]], "relaxed_in": "r²SCAN", "starting_structure": "a calculated one from the Materials Project"}, "values": {"filled_shells": {"Cu 3d": {"electrons_per_atom": 9.6, "centre_eV": -2.74, "lower_mark_eV": -4.4, "upper_mark_eV": -1.2}, "Fe 3d": {"electrons_per_atom": 6.8, "centre_eV": -1.91, "lower_mark_eV": -4.6, "upper_mark_eV": -0.7}, "S 3p": {"electrons_per_atom": 4.4, "centre_eV": -4.7, "lower_mark_eV": -8.2, "upper_mark_eV": -1.3}}, "states_at_the_fermi_level_per_eV_per_atom": 0.36, "mean_states_per_eV_per_atom_in_ranges_from_the_fermi_level": {"−1.5 to 0 eV": 0.6, "−0.3 to 0 eV": 0.36, "0 to 0.3 eV": 0.36, "0 to 1.5 eV": 0.29}, "shares_at_the_fermi_level_percent": {"S 3p": 52, "Cu 3d": 26, "Fe 3d": 17, "the rest": 5}, "states_at_the_fermi_level_per_eV_per_atom_of_its_element": {"Cu 3d": 0.38, "Fe 3d": 0.73, "S 3p": 0.28}}, "ground_state": {"method": "r²SCAN", "program": "our DFT code", "energy_above_hull_meV_per_atom": 21, "magnetic_order": "none"}, "notes_on_the_results": {"notes": ["Within 1.5 eV of the Fermi level the density of states, per eV and atom and averaged over about 0.1 eV, is highest (0.92) at −0.55 eV. It stays above half of that from −1.88 to −0.33 eV, which reaches beyond those 1.5 eV. Within 1.5 eV of the Fermi level it is lowest (0.16) at +0.85 eV."]}, "run_times": {"this_property": ["Our DFT code, r²SCAN single point with density of states (12 atoms, 6×6×6 k-mesh, 12×12×12 k-mesh for the density of states): 19 s on 16 vCPUs (AMD EPYC)."]}}